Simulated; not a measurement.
{"formula": "SrAg6In6", "space_group": "Immm", "property": "orbital make-up of the electronic states", "method": {"name": "r²SCAN, with Löwdin's projections of the states", "program": "our DFT code", "known_error": "In our tests on 61 crystals, our DFT code and VASP agreed within 0.05 eV on a centre and 1 point on a share nine times in ten, but another choice of orbitals often changes a share by 10 to 60% of itself, and typically moves a centre by 0.1 eV, or by 0.3 for an early metal's d and 0.7 for a metal's p."}, "notes": ["Our DFT code projects the states on free atoms' orbitals, made orthogonal by Löwdin's method, and our own script averages over energy, so counts and shares are approximate.", "A shell's centre is the mean energy of the middle 80% of its filled states, over all its element's atoms, and its marks are the means around their 10% and 90% points. Its count includes its share of the bonds, so a formally empty shell has one too.", "Energies are from the Fermi level, and states are counted down to −12 eV, or −17 for In 5s and In 5p. A shell may have gaps between its marks, so its centre is a mean and needn't be a level. Weight in a distant band can pull a mark far out, and the centre too.", "Densities of states are of both spins, and are converged to about 5%, except beside narrow peaks and in dips. Those at the Fermi level are averaged over about 0.1 eV, so beside a steep edge they take in its tail.", "The rest of the states lies in shells that aren't named, such as most elements' outer s, or in no orbital, as between the atoms. Most metals' empty p shells aren't projected on, so their neighbours' counts and shares take in part of that weight.", "The empty d shell of Sr is projected on for the shares, and not for the counts.", "The d shell of Sr is wide enough to take in part of the neighbours' states, so its weight at the Fermi level can be too high.", "These states are calculated without spin–orbit coupling, which would split In 5p."], "structure": {"cell": {"a": 5.779, "b": 9.762, "c": 9.898}, "sites": [["Sr", "2a", 0, 0, 0], ["Ag", "4h", 0, 0.2699, 0.5], ["Ag", "8k", 0.25, 0.25, 0.25], ["In", "4g", 0, 0.3478, 0], ["In", "4i", 0, 0, 0.3485], ["In", "4j", 0.5, 0, 0.1961]], "relaxed_in": "r²SCAN", "starting_structure": "a calculated one from the Alexandria database"}, "values": {"filled_shells": {"Ag 4d": {"electrons_per_atom": 9.8, "centre_eV": -5.22, "lower_mark_eV": -6.3, "upper_mark_eV": -4.2}, "In 5s": {"electrons_per_atom": 1.3, "centre_eV": -5.48, "lower_mark_eV": -8.5, "upper_mark_eV": -1.5}, "In 5p": {"electrons_per_atom": 2.3, "centre_eV": -3.08, "lower_mark_eV": -7.1, "upper_mark_eV": -0.5}}, "states_at_the_fermi_level_per_eV_per_atom": 0.32, "mean_states_per_eV_per_atom_in_ranges_from_the_fermi_level": {"−1.5 to 0 eV": 0.36, "−0.3 to 0 eV": 0.28, "0 to 0.3 eV": 0.3, "0 to 1.5 eV": 0.29}, "shares_at_the_fermi_level_percent": {"In 5p": 53, "Sr 4d": 15, "In 5s": 10, "Ag 4d": 7, "the rest": 14}, "states_at_the_fermi_level_per_eV_per_atom_of_its_element": {"Sr 4d": 0.64, "Ag 4d": 0.052, "In 5s": 0.072, "In 5p": 0.37}}, "ground_state": {"method": "r²SCAN", "program": "our DFT code", "energy_above_hull_meV_per_atom": 0, "magnetic_order": "none"}, "notes_on_the_results": {"notes": ["Within 1.5 eV of the Fermi level the density of states, per eV and atom and averaged over about 0.1 eV, is highest (0.44) at the lower end of that range. Within 1.5 eV of the Fermi level it is lowest (0.27) at −0.20 eV."]}, "run_times": {"this_property": ["Our DFT code, r²SCAN single point with density of states, 2 runs (13 atoms, 7×7×7 k-mesh, 13×13×13 k-mesh for the density of states): 64 to 68 s each on 16 vCPUs (AMD EPYC).", "Of these, the runs added for the analysis of the shells (methods run: r²SCAN) used 18 vCPU-minutes.", "Of these, the runs added for the analysis of the Fermi level (methods run: r²SCAN) used 17 vCPU-minutes.", "A calculation may also rest on runs that weren't added for it."]}}